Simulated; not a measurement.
{"material": "amorphous Sn₅₇Ga₂₃Ge₂₀ oxide", "nominal_atomic_percent": {"Ga": 7.97, "Ge": 6.93, "O": 65.34, "Sn": 19.76}, "how_its_cells_were_made": "The learned potential PET-MAD-S 1.6 cooled 6 melts of about 101 atoms (starting temperature 3200 to 3500 K) at 70 to 76 K/ps, with its pressure corrected to DFT's, to 45% of their starting temperature, and then to 300 K in a few ps. VASP, in r²SCAN+rVV10 without spin, then relaxed each glass's atoms and volume at 0 K. Springs kept the hot anions from pairing. So fast a quench leaves more disorder than a real glass has, and the composition may really crystallise or unmix.", "cell": "Number 4 of 6. One cell's values scatter about the glass's.", "atoms_in_the_cell": {"Ga": 8, "Ge": 7, "O": 66, "Sn": 20}, "structure": {"method": "A learned potential's quench, last relaxed in r²SCAN+rVV10 by our DFT code.", "cubic_cell_side_angstrom": 10.755, "positions_angstrom": {"Ga": [[10.51, 9.92, 7.5], [6.16, 4.39, 4.29], [2.82, 10.74, 5.68], [5.83, 9.52, 7.22], [3.06, 2.69, 4.56], [6.56, 4.59, 1.24], [5.88, 7.21, 3.46], [4.72, 1.35, 9.92]], "Ge": [[1.71, 0.72, 9.79], [8.46, 8.32, 9.69], [2.95, 8.51, 7.37], [4.86, 2.08, 2.21], [5.14, 8.25, 10.13], [9.96, 7.63, 2.91], [3.58, 6.26, 1.37]], "O": [[5.89, 5.7, 8.2], [8.48, 6.55, 9.96], [6.4, 0.8, 10.57], [1.54, 9.53, 6.86], [9.36, 9.3, 2.99], [0.57, 6.18, 10.16], [4.74, 4.8, 0.99], [3.34, 7.25, 6.22], [2.3, 7.78, 1.09], [8.32, 6.06, 7.03], [2.66, 4.54, 10.24], [7.92, 3.65, 4.32], [0.98, 10.15, 10.7], [9.88, 3.05, 6.73], [10.29, 8.19, 1.02], [8.77, 7.4, 4.34], [7.88, 0.21, 1.9], [7.53, 9.15, 8.4], [3.31, 0.35, 9.35], [0.62, 0.75, 8.39], [10.5, 2.96, 4.2], [4.54, 9.49, 0.47], [10.21, 8.52, 8.87], [3.22, 9.66, 4.24], [9.7, 8.91, 6.16], [7.39, 3.01, 7.52], [4.63, 3.21, 3.54], [0.79, 7.56, 3.65], [2.45, 4.24, 5.26], [4.92, 8.33, 8.42], [6.66, 9.06, 5.71], [9.29, 0.57, 4.62], [3.88, 1.6, 5.86], [8.46, 3.98, 1.35], [6.44, 2.75, 1.76], [9.35, 6.14, 2.14], [5.04, 0.44, 2.62], [4.19, 7.34, 2.66], [6.71, 8.76, 3.05], [6.8, 8.36, 0.07], [6.67, 1.37, 5.47], [0.13, 4.14, 1.49], [2.46, 5.19, 2.16], [8.85, 1.81, 9.91], [3.88, 2.23, 0.72], [9.07, 0.6, 7.47], [4.3, 6.74, 10.47], [1.2, 3.59, 7.94], [1.12, 2.23, 10.45], [8.81, 9.97, 10.42], [5.3, 4.01, 5.94], [10.06, 1.44, 1.77], [6.61, 5.55, 2.79], [5.8, 6.23, 4.99], [1.53, 1.26, 5.2], [10.29, 5.37, 4.78], [4.0, 9.85, 6.83], [3.48, 5.14, 7.97], [6.71, 4.33, 10.15], [5.95, 0.5, 8.01], [2.13, 2.29, 2.83], [9.54, 4.26, 9.29], [0.59, 5.98, 7.0], [2.24, 7.66, 8.8], [0.98, 10.28, 2.55], [4.78, 2.8, 8.77]], "Sn": [[0.44, 1.2, 3.55], [9.51, 4.37, 3.2], [8.46, 2.08, 5.73], [0.98, 8.15, 10.31], [9.76, 5.32, 0.27], [2.29, 8.67, 2.93], [6.19, 9.97, 1.53], [10.38, 2.51, 8.65], [0.65, 4.11, 5.93], [5.51, 2.22, 6.88], [8.14, 1.96, 1.03], [2.04, 3.5, 1.16], [4.68, 5.85, 6.56], [9.76, 6.89, 6.06], [8.24, 9.48, 4.67], [4.67, 4.69, 9.62], [7.74, 0.37, 8.97], [10.01, 10.22, 1.31], [1.67, 5.44, 8.64], [7.72, 4.84, 8.41]]}}, "density": {"method": "The volume that VASP's r²SCAN+rVV10 gave after the learned potential's quench.", "known_error": "It was 4% from the measured density (root mean square) in 45 oxide glasses and dense films.", "g_per_cm3": 6.0}, "thermal_conductivity": {"method": "Calculated by the harmonic theory of Allen and Feldman, in r²SCAN+rVV10 without spin, by our plane-wave PAW DFT code. That relaxed the cell's atoms again at its volume, to 0.003 eV/Å, and found its force constants by perturbation theory, at 500 eV and Γ. They were interpolated to 4×4×4 wavevectors, with the long-ranged forces of the Born charges. A mode's diffusivity sums its couplings to the others by the heat flux, and we gave that sum's delta function a Gaussian's standard deviation of 1.1 meV, which is four spacings of the lower half of the modes. The modes have Bose–Einstein statistics, and the structure is frozen at every temperature. Anharmonicity, the long free paths of sound waves, any electrons' heat and a film's interfaces are left out.", "known_error": "It usually reads low, and it failed its check on films. For about 55 bulk oxide glasses at room temperature, it gave a median 0.8 of the measured value, and 0.65 to 1.1 for eight in ten. About a quarter of those were measured as diffusivities, which we multiplied by our own heat capacities. For 19 oxide and nitride films the median was 0.8 too, but that range was 0.5 to 1.6, and it predicted the changes between one laboratory's films no better than assuming none. In–Zn and In–Ga–Zn oxides read 0.45 to 0.75, and no oxide of Hf or Zr could be checked. Other temperatures are nearly unchecked, and the cold values can be much lower still, as Si₃N₄'s was at 100 K.", "at_300_k_w_per_m_k": 0.819, "along_x_y_and_z_at_300_k_w_per_m_k": [0.806, 0.852, 0.799], "by_temperature_w_per_m_k": {"100 K": 0.438, "150 K": 0.591, "200 K": 0.695, "250 K": 0.767, "300 K": 0.819, "400 K": 0.884, "500 K": 0.919, "600 K": 0.941}}, "dielectric_response": {"method": "Perturbation theory in r²SCAN+rVV10 by our DFT code, on a shifted 2×2×2 mesh, with the ions' part from the harmonic modes at Γ. One soft mode can dominate that part in a cell.", "known_error": "These weren't themselves checked against measurements. In 356 oxide cells both constants were a median 2% above those of a method in VASP, whose static constant erred by about 25% against measured oxides. That one was 1.6 to 1.8 times too high for five of nine films with much La or Zr, and only 0.4 to 0.6 of the four highest measured constants, those of Nb₂O₅, SrTa₂O₆, LaLuO₃ and a bismuth borate.", "electronic_dielectric_constant": 3.99, "static_dielectric_constant": 14.9, "mean_born_charges_e": {"Ga": 3.17, "Ge": 3.55, "O": -2.01, "Sn": 4.12}}, "run_times": ["r²SCAN+rVV10 relaxation, perturbation theory with a field and Allen–Feldman sums in our DFT code (101 atoms): 751 s on 16 vCPUs (AMD EPYC)."]}